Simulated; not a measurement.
{"formula": "C12H12CoN4O4", "space_group": "C2/c", "property": "relaxed structure and formation energy", "method": {"name": "r²SCAN+rVV10", "program": "dft", "known_error": "On molecular and organic crystals with hydrogen in our tests, none with a Hubbard U, it put 14 formation energies 0.1 eV per atom below their measured enthalpies, and made volumes 5% too small, on average. Its competing phases and elements may have used one too. Put on one zero, their energies agreed within 0.13 meV per atom in nine of ten, but about one magnetic run in fifty ended in another state."}, "notes": ["The hull is built from a list of measured and predicted phases of these elements, in the same method. Most of those were relaxed by a learned potential and then loosely by DFT, which in a few left the potential's cell as it was.", "In our tests the cohesive energies of 22 transition metals missed by 0.4 eV per atom on average, and a compound carries its elements' errors in proportion.", "The formation energy leaves out zero-point energy, which matters with so much hydrogen, and in our tests those of compounds rich in N–H bonds lay 0.06 to 0.19 eV per atom below their measured enthalpies.", "An organic compound can lie far above the hull and still keep, since its bonds change only over high barriers.", "The groups are judged by their atoms' distances, and leave out bonds to metals.", "A label such as C1 counts that element's sites, in the structure's order.", "The formation energy is relative to ferromagnetic fcc Co (lower in r²SCAN+rVV10 than its usual form), graphite, O₂ molecules, N₂ molecules and H₂ molecules.", "Our list of phases has no other structure of this formula, so none was compared.", "Its gap is called direct or indirect in the zone of the magnetic cell, which is twice as large as the crystal's primitive cell and folds its bands.", "Without a U, the gap in r²SCAN+rVV10 of a compound with moments on an open d shell can be several times too narrow.", "r²SCAN+rVV10 can choose the wrong magnetic order, or give one to a crystal that really has none."], "structure": {"cell": {"a": 15.986, "b": 5.49, "c": 16.132, "beta": 116.48}, "sites": [["Co", "4e", 0, 0.1662, 0.25], ["C", "8f", 0.0008, 0.3328, 0.7026], ["C", "8f", 0.1549, 0.288, 0.5725], ["C", "8f", 0.1966, 0.0383, 0.3995], ["C", "8f", 0.2005, 0.3198, 0.2967], ["C", "8f", 0.2042, 0.1554, 0.655], ["C", "8f", 0.2082, 0.4489, 0.5473], ["O", "8f", 0.002, 0.1292, 0.6676], ["O", "8f", -0.0005, 0.4629, 0.3328], ["N", "8f", 0.0627, 0.2548, 0.5199], ["N", "8f", 0.1489, 0.1704, 0.3221], ["H", "8f", 0.0251, 0.1762, 0.5493], ["H", "8f", 0.0293, 0.3514, 0.4606], ["H", "8f", 0.1546, 0.0774, 0.9204], ["H", "8f", 0.1625, 0.4239, 0.2339], ["H", "8f", 0.1674, 0.0315, 0.6794], ["H", "8f", 0.1752, 0.4458, -0.016]], "relaxed_in": "r²SCAN+rVV10", "before_relaxation": {"source": "a measured one from the Crystallography Open Database", "space_group": "C2/c", "cell": {"a": 16.478, "b": 5.484, "c": 16.592, "beta": 117.76}, "sites": [["Co", "4e", 0, 0.1573, 0.25], ["C", "8f", 0, 0.3419, 0.7031], ["C", "8f", 0.1589, 0.2949, 0.5755], ["C", "8f", 0.1966, 0.0367, 0.3981], ["C", "8f", 0.1981, 0.3065, 0.2959], ["C", "8f", 0.2086, 0.1698, 0.6566], ["C", "8f", 0.2101, 0.4505, 0.5498], ["O", "8f", 0.0015, 0.1391, 0.6693], ["O", "8f", 0.0011, 0.4549, 0.3313], ["N", "8f", 0.068, 0.2644, 0.5246], ["N", "8f", 0.148, 0.1625, 0.321], ["H", "8f", 0.037, 0.197, 0.5467], ["H", "8f", 0.043, 0.333, 0.479], ["H", "8f", 0.161, 0.065, 0.916], ["H", "8f", 0.163, 0.394, 0.237], ["H", "8f", 0.183, 0.074, 0.68], ["H", "8f", 0.184, 0.479, 0]]}}, "values": {"formation_energy_eV_per_atom": -0.326, "energy_above_hull_meV_per_atom": 161, "cohesive_energy_eV_per_atom": 5.06, "band_gap_eV": 1.76, "gap_is_direct": true, "least_direct_gap_eV": 1.76, "density_g_per_cm3": 1.76, "volume_Å3_per_atom": 9.6, "magnetic_order": "antiferromagnetic", "kind_of_order_is_decided_in_this_method": true, "net_moment_μB_per_formula_unit": 0.0, "covalent_groups_of_non_metals_per_formula_unit": {"C2O4": 1, "C5H6N2": 2}, "dimensions_of_bonding": 1, "is_polar": false, "nearest_neighbours_Å": {"N–H": 1.01, "C–H": 1.08, "C–O": 1.26, "C–N": 1.35, "Co–O": 2.11}, "neighbours": {"Co": "4 O at 2.11 Å and 2 N at 2.13 Å [CoO₄N₂ octahedron, angles 79 to 101°]", "C1": "2 O at 1.26 Å (126° apart) and 1 C at 1.54 Å", "C2": "1 N at 1.35 Å and 2 C at 1.41 Å", "C3 and C4": "1 H at 1.08 Å, 1 N at 1.35 Å and 1 C at 1.37 to 1.38 Å (N–C–C 124°)", "C5 and C6": "1 H at 1.08 Å and 2 C at 1.37 to 1.41 Å (C–C–C 120°)", "O1 and O2": "1 C at 1.26 Å and 1 Co at 2.11 Å (C–O–Co 113 to 114°)", "N1": "2 H at 1.01 Å (120° apart) and 1 C at 1.35 Å", "N2": "2 C at 1.35 Å (116° apart) and 1 Co at 2.13 Å", "H1": "1 N at 1.01 Å, facing 1 O at 2.12 Å (N–H···O 149°)", "H2": "1 N at 1.01 Å, facing 1 O at 1.99 Å (N–H···O 157°)", "H3, H4, H5 and H6": "1 C at 1.08 Å"}, "lowest_mixture_of_other_formulas": [{"formula": "NH4CH2O2N", "space_group": "Ibam", "share_of_atoms": 0.667, "formation_energy_eV_per_atom": -0.731, "structure_is_from": "the Materials Project"}, {"formula": "C", "share_of_atoms": 0.303}, {"formula": "Co", "share_of_atoms": 0.03}], "energy_above_that_mixture_meV_per_atom": 161}, "measured": ["Measured at an unlisted temperature: a = 16.478 Å, b = 5.484 Å, c = 16.592 Å and β = 117.76° (Inorganic Chemistry, 2001; COD 4320387). The relaxed volume is 4.5% smaller. In the measured cell, the relaxed fractional coordinates put every atom but H within 0.11 Å of its measured place, and every H within 0.35 Å. A measured place of H is often rough, above all where it was found with X-rays, which hardly see H and put it too near the atom that it is bonded to."], "notes_on_the_results": {"notes": ["DFT reaches this structure both by itself and after a learned potential has taken the relaxation's first steps. No distortion of lower symmetry was looked for, except any that an order of spins or orbitals brings, so the crystal may be unstable against one.", "The strongest bonds, judged by their lengths, form chains, and the shortest contact between those is O–H at 1.99 Å. Between atoms other than H it is O–N at 2.95 Å."]}, "run_times": {"relaxation_and_ground_state": ["The learned potential PET-OMat, first guess at the structure, which DFT may not use (66 atoms): 29 s on 4 vCPUs (AMD EPYC).", "r²SCAN+rVV10 single point, 16 runs: from 11 s (66 atoms, 25 k-points, light settings) to 53 s (66 atoms, 25 k-points, spin-polarised, light settings) on 16 vCPUs (AMD EPYC), summing to 8.8 min.", "r²SCAN+rVV10 relaxation, 5 runs (spin-polarised): from 40 s (66 atoms, 25 k-points, 2 steps) to 3.6 min (132 atoms, 50 k-points, 3 steps) on 16 vCPUs (AMD EPYC), summing to 9.7 min.", "r²SCAN+rVV10 single point with band energies, 2 runs (132 atoms, 50 k-points, spin-polarised): 4.2 min (bands at 24 k-points) and 7.6 min (bands at 76 k-points) on 16 vCPUs (AMD EPYC).", "Together these used 8.1 vCPU-hours."]}}